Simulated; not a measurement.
{"formula": "ScCuAl", "space_group": "P-62m", "property": "optical response and colour of a metal", "method": {"name": "r²SCAN", "program": "dft", "known_error": "In our tests on 21 metals, its reflectance near 633 nm missed the measured one by 4 percentage points in the median, but by 19 to 28 in copper, TiN and AuAl₂, and in an earlier test by 38 in VN."}, "notes": ["The spectrum is that of independent particles, without local fields or spin–orbit coupling. The free electrons' damping isn't calculated, but taken as 0.1 eV. The transitions between bands are smeared by 0.1 eV, and their lifetimes, which would smooth peaks and dips, are left out.", "A reflectance is a flat surface's at normal incidence, and the colour is that of its mirror reflection in daylight. They and ε are means over polarisations. The film is free-standing and has that mean ε, and the sunlight is AM1.5G. The sphere is far smaller than the wavelength, and a value for a range is a mean over photon energy. The dip is the lowest clear local minimum from 390 to 750 nm, and its place is only rough.", "r²SCAN puts the filled d bands of Cu too high, so any transitions from them begin too low, in a true metal by some tenths of an eV.", "The lowest plasmon is taken as the first energy at which ε₁ rises through zero with an ε₂ under 2, or under 5 if that zero is sharp. The strongest peak of energy loss can lie far higher. Over 8 eV ε₁ often grazes zero, so the plasmon can be many eV wide, and another zero could have counted. Its energy hasn't been tested against measurement."], "caution": "The crystal's structure or ground state is in some doubt; see the notes after the results.", "structure": {"cell": {"a": 6.935, "c": 3.563}, "sites": [["Sc", "3f", 0.4102, 0, 0], ["Cu", "1a", 0, 0, 0], ["Cu", "2d", "1/3", "2/3", 0.5], ["Al", "3g", 0.7491, 0, 0.5]], "relaxed_in": "r²SCAN", "starting_structure": "a calculated one from the Alexandria database"}, "values": {"unscreened_plasma_energy_of_free_electrons_eV": 3.88, "least_unscreened_plasma_energy_over_polarisations_eV": 2.45, "polarisation_of_plasmon_and_onset": "along c", "lowest_plasmon_eV": 14.61, "interband_onset_eV": null, "reflectance_percent": {"450 nm": 58, "550 nm": 54, "633 nm": 54, "650 nm": 55}, "permittivity_at_633_nm": {"ε1": -1.8, "ε2": 18}, "dip_in_reflectance": {"wavelength_nm": 570, "reflectance_percent": 52}, "interband_ε2": {"0.5 eV": 24, "0.75 eV": 59, "1 eV": 40, "1.25 eV": 36, "1.5 eV": 27, "2 eV": 18, "3 eV": 10, "5 eV": 9.5}, "plasmonic_quality_−ε1/ε2_at_633_nm": 0.1, "colour_CIELAB": {"L*": 79, "a*": -1, "b*": -2, "C*": 2}, "sunlight_absorbed_by_an_opaque_piece_percent": 40, "daylight_through_a_10_nm_film_percent": 23, "width_of_hyperbolic_range_eV": 0.11, "absorption_of_a_small_sphere_in_water_um2_per_um3": {"400 to 700 nm": 18, "700 to 1350 nm": 4.8}, "mean_interband_ε2_from_800_to_2500_nm": 39}, "ground_state": {"method": "r²SCAN", "program": "dft", "energy_above_hull_meV_per_atom": 0, "magnetic_order": "none"}, "notes_on_the_results": {"notes": ["The free electrons' plasma energy is 3.88 eV (2.4 across c and 5.8 along c). The plasmon is given for light polarised along c, where the crystal conducts best. That polarisation's ε₁ first rises through zero at 2.18 eV, but with an ε₂ of 15 that is too damped to count as a plasmon. The lowest zero that is sharp, or has little loss, is the plasmon at 14.61 eV.", "Up to 8 eV, the mean ε₂ of the transitions between bands has local peaks of 59 at 0.8 eV and 11 at 4.6 eV. For light polarised along c, the ε₂ of the transitions between bands is already over 1 at 0.3 eV, the lowest energy that is looked at, so no onset is given. A clear window, in which it stays under 1 just above the plasmon, is looked for only where the plasmon lies under 5 eV.", "At 633 nm, depending on the polarisation, it reflects 55% across c and 53% along c, a contrast of 2 points.", "The absorption of a small sphere of it in water has no strong, clear peak between 0.5 and 5 eV, but rises to 56 μm² per μm³ by 5 eV. The sphere's plasmon needs ε₁ near −3.5 and a small ε₂.", "From 0.52 eV to 0.63 eV the crystal is hyperbolic: ε₁ is negative for one polarisation and positive for another, and in both larger in size than ε₂. The loss matters least at 0.56 eV, where ε is 42 + 37i across c and −66 + 30i along c. Its lower end is set by the positive ε₁, and just beyond it ε is 34 + 36i across c. Its upper end is set by the positive ε₁, and just beyond it ε is 50 + 51i across c.", "The remaining notes are on the crystal's structure and ground state.", "Learned potentials relaxed some other structures of this formula and put them higher, and DFT didn't calculate them, so one may still be lower."]}, "run_times": {"this_property": ["r²SCAN single point with independent-particle optics (9 atoms, 588 k-points, 60 empty bands): 58 min on 4 vCPUs (AMD EPYC)."]}}